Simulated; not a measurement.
{"formula": "AgFeSe2", "space_group": "I-42d", "property": "relaxed structure and ground state", "method": {"name": "r²SCAN+rVV10", "program": "dft", "in_general": "The crystal is relaxed with density functional theory in a plane-wave PAW code, using r²SCAN+rVV10, with spin. That is r²SCAN, a meta-GGA functional, with the nonlocal rVV10 term for dispersion forces. DFT starts from a learned potential's guess (PET-MAD or PET-OMat) where that lies near the starting structure, and from the starting structure too where the guess goes far. A few collinear magnetic orders are tried wherever a moment survives, and the relaxation keeps the starting symmetry unless such an order lowers it. All this is at 0 K, for perfectly ordered crystals, without zero-point energy, spin–orbit coupling or a Hubbard U."}, "values": {"volume_Å3_per_atom": 23.6, "density_g_per_cm3": 5.66, "formation_energy_eV_per_atom": -0.281, "cohesive_energy_eV_per_atom": 3.66, "band_gap_eV": 0.65, "least_direct_gap_eV": 0.94, "magnetic_order": "antiferromagnetic", "net_spin_moment_μB_per_formula_unit": 0.0, "largest_atomic_spin_moment_μB": 3.43}, "structure": {"cell": {"a": 5.9, "c": 10.847}, "sites": [["Ag", "4a", 0, 0, 0], ["Fe", "4b", 0, 0, 0.5], ["Se", "8d", 0.2881, 0.25, 0.125]], "relaxed_in": "r²SCAN+rVV10", "starting_structure": "a calculated one from the Alexandria database", "before_relaxation": {"space_group": "I-42d", "cell": {"a": 5.92, "c": 11.084}, "sites": [["Ag", "4a", 0, 0, 0], ["Fe", "4b", 0, 0, 0.5], ["Se", "8d", 0.2869, 0.25, 0.125]]}}, "notes_on_the_results": {"notes": ["Relaxed AgFeSe₂: space group I-42d, 8 atoms in the primitive cell, 23.60 Å³ per atom, 5.66 g/cm³", "Neighbours: Ag has 4 Se at 2.63 Å [AgSe₄ tetrahedron, angles 105 to 118°]. Fe has 4 Se at 2.36 Å [FeSe₄ tetrahedron]. Se has 2 Fe at 2.36 Å (116° apart) and 2 Ag at 2.63 Å.", "Formation energy: −0.281 eV per atom, from fcc Ag (space group Fm-3m), ferromagnetic bcc Fe (space group Im-3m) and trigonal Se (space group P3_121).", "Magnetism: antiferromagnetic, with no net moment. Spins are opposed in all of the Fe–Fe pairs at 4.01 Å. The spins form alternating (001) layers, 2.7 Å apart. The moments within atomic spheres, whose radii are about 0.4 of each atom's shortest bond and so grow with it, are Fe ±3.43 μB.", "This is the lowest state found from 11 collinear starts. On the structure relaxed from parallel spins, rougher runs with fewer k-points give the states these energies in meV per Fe, by the share of Fe–Fe pairs that are opposed: this order (all at 4.04 Å and none at 5.91 Å), −418; 3/4 at 4.04 Å and half at 5.91 Å, −347; half at 4.04 Å and none at 5.91 Å, −257; half at 4.04 Å and all at 5.91 Å, −250; parallel, 0. With each relaxed and with the full k-points, this state lies 442 meV per Fe below parallel spins. The list leaves out further states, from −160 up. In the list, the state at 0 is a metal.", "Band gap (r²SCAN+rVV10): 0.65 eV, indirect, from the zone-boundary point k = (0.5, 0.5, 0) to the zone-boundary point k = (0, 0, 1). The least direct gap is 0.94 eV, at the zone-boundary point k = (0.5, 0.5, 0). Here k is in the reciprocal axes of the conventional cell."]}, "run_times": {"this_calculation": ["The learned potential PET-OMat, first guess at the structure, which DFT may not use (8 atoms): 9 s on 4 vCPUs (AMD EPYC).", "r²SCAN+rVV10 single point, 10 runs (8 atoms): from 8 s (200 k-points, light settings) to 19 s (200 k-points, spin-polarised) on 4 vCPUs (AMD EPYC), summing to 2.1 min.", "r²SCAN+rVV10 single point, 5 runs (spin-polarised): from 11 s (8 atoms, 432 k-points) to 39 s (16 atoms, 100 k-points, light settings) on 16 vCPUs, summing to 2.2 min.", "r²SCAN+rVV10 relaxation (8 atoms, 200 k-points, spin-polarised, 4 steps): 71 s on 16 vCPUs (AMD EPYC).", "r²SCAN+rVV10 single point (8 atoms, 200 k-points, spin-polarised, light settings): 33 s on 4 vCPUs (AMD EPYC).", "r²SCAN+rVV10 relaxation (8 atoms, 5×5×5 k-mesh, spin-polarised, 5 steps): 9 s on 16 vCPUs (AMD EPYC).", "r²SCAN+rVV10 single point with band energies, 2 runs (8 atoms, 200 k-points, spin-polarised): 7 s (bands at 18 k-points) and 19 s (bands at 98 k-points) on 16 vCPUs (AMD EPYC).", "Together these used 75 vCPU-minutes."]}}